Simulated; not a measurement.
{"formula": "Rb2LiRuBr6", "space_group": "C2/m", "property": "orbital make-up of the electronic states", "method": {"name": "r²SCAN+rVV10, with Löwdin's projections of the states", "program": "our DFT code", "known_error": "In our tests on 61 crystals, our DFT code and VASP agreed within 0.05 eV on a centre and 1 point on a share nine times in ten, but another choice of orbitals often changes a share by 10 to 60% of itself, and typically moves a centre by 0.1 eV, or by 0.3 for an early metal's d and 0.7 for a metal's p."}, "notes": ["Our DFT code projects the states on free atoms' orbitals, made orthogonal by Löwdin's method, and our own script averages over energy, so counts and shares are approximate.", "A shell's centre is the mean energy of the middle 80% of its filled states, over all its element's atoms, and its marks are the means around their 10% and 90% points. Its count includes its share of the bonds, so a formally empty shell has one too.", "Energies are from the valence-band top, and states are counted down to −12 eV, or −17 for Rb 4p and Br 4p. A shell may have gaps between its marks, so its centre is a mean and needn't be a level. Weight in a distant band can pull a mark far out, and the centre too.", "The shares of the highest filled and the lowest empty state are means over any states that are degenerate with them. Those within 0.3 eV can differ, since a flatter band nearby can outweigh that state.", "The rest of the states lies in shells that aren't named, such as most elements' outer s, or in no orbital, as between the atoms. Most metals' empty p shells aren't projected on, so their neighbours' counts and shares take in part of that weight.", "These states are calculated without spin–orbit coupling, which would split Br 4p and Rb 4p.", "The remaining notes are on the crystal's structure and ground state.", "Without a U, the gap in r²SCAN+rVV10 of a compound with moments on an open d shell can be several times too narrow.", "r²SCAN+rVV10 can choose the wrong magnetic order, or give one to a crystal that really has none."], "caution": "The crystal's structure or ground state is in some doubt; see the notes after the results.", "structure": {"cell": {"a": 12.604, "b": 7.296, "c": 6.281, "beta": 92.73}, "sites": [["Rb", "4i", 0.3302, 0, 0.2669], ["Li", "2a", 0, 0, 0], ["Ru", "2c", 0, 0, 0.5], ["Br", "4i", 0.1641, 0, 0.749], ["Br", "8j", 0.0804, 0.2454, 0.2755]], "relaxed_in": "r²SCAN+rVV10", "starting_structure": "a calculated one, made by putting other elements into a structure from the Materials Project or the Crystallography Open Database and relaxing it with the learned potential PET-OMat"}, "values": {"filled_shells": {"Rb 4p": {"electrons_per_atom": 6.0, "centre_eV": -10.52, "lower_mark_eV": -10.6, "upper_mark_eV": -10.5}, "Ru 4d": {"electrons_per_atom": 6.8, "centre_eV": -2.24, "lower_mark_eV": -4.3, "upper_mark_eV": -0.1}, "Br 4p": {"electrons_per_atom": 5.5, "centre_eV": -2.74, "lower_mark_eV": -4.3, "upper_mark_eV": -1.3}}, "shares_within_0.3_eV_of_the_valence_band_top_percent": {"Ru 4d": 68, "Br 4p": 30, "the rest": 2}, "shares_within_0.3_eV_of_the_conduction_band_bottom_percent": {"Ru 4d": 78, "Br 4p": 19, "the rest": 2}, "shares_of_the_highest_filled_state_percent": {"Ru 4d": 66, "Br 4p": 33, "the rest": 1}, "shares_of_the_lowest_empty_state_percent": {"Ru 4d": 79, "Br 4p": 18, "the rest": 3}}, "ground_state": {"method": "r²SCAN+rVV10", "program": "our DFT code", "energy_above_hull_meV_per_atom": 1, "magnetic_order": "antiferromagnetic", "kind_of_order_is_decided_in_this_method": false}, "notes_on_the_results": {"notes": ["The highest energy at which Rb 4p holds most of the states is −10.45 eV, and the next band begins 5.30 eV above that.", "The remaining notes are on the crystal's structure and ground state.", "The crystal's relaxation began in space group P-3m1 with 10 atoms in the primitive cell, and didn't keep that symmetry.", "The magnetic order is undecided, since the lowest states are too close to rank with confidence.", "The ground state leaves out spin–orbit coupling, which is strong on Ru, and can change or remove the moments, and with them the order and any gap."]}, "run_times": {"this_property": ["Our DFT code, r²SCAN+rVV10 single point with density of states (20 atoms, 5×5×5 k-mesh, 9×9×9 k-mesh for the density of states, spin-polarised): 3.1 min on 16 vCPUs (Intel Xeon)."]}}